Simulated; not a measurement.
{"formula": "ThPt4Ge12", "space_group": "Im-3", "property": "orbital make-up of the electronic states", "method": {"name": "r²SCAN, with Löwdin's projections of the states", "program": "our DFT code", "known_error": "In our tests on 61 crystals, our DFT code and VASP agreed within 0.05 eV on a centre and 1 point on a share nine times in ten, but another choice of orbitals often changes a share by 10 to 60% of itself, and typically moves a centre by 0.1 eV, or by 0.3 for an early metal's d and 0.7 for a metal's p."}, "notes": ["Our DFT code projects the states on free atoms' orbitals, made orthogonal by Löwdin's method, and our own script averages over energy, so counts and shares are approximate.", "A shell's centre is the mean energy of the middle 80% of its filled states, over all its element's atoms, and its marks are the means around their 10% and 90% points. Its count includes its share of the bonds, so a formally empty shell has one too.", "Energies are from the Fermi level, and states are counted down to −12 eV, or −17 for Th 6d, Ge 4s and Ge 4p. A shell may have gaps between its marks, so its centre is a mean and needn't be a level. Weight in a distant band can pull a mark far out, and the centre too.", "Densities of states are of both spins, and are converged to about 5%, except beside narrow peaks and in dips. Those at the Fermi level are averaged over about 0.1 eV, so beside a steep edge they take in its tail.", "The rest of the states lies in shells that aren't named, such as most elements' outer s, or in no orbital, as between the atoms. Most metals' empty p shells aren't projected on, so their neighbours' counts and shares take in part of that weight.", "The d shell of Th is wide enough to take in part of the neighbours' states, so its weight in the filled states and at the Fermi level can be too high.", "The f shell of Th is empty in the free atom, so its count is mixed in from other states, and its weight in the filled states and at the Fermi level depends much on the projection.", "These states are calculated without spin–orbit coupling, which would split Pt 5d, Th 5f and Th 6d."], "values": {"filled_shells": {"Th 6d": {"electrons_per_atom": 2.5, "centre_eV": -3.02, "lower_mark_eV": -8.6, "upper_mark_eV": -0.5}, "Th 5f": {"electrons_per_atom": 0.6, "centre_eV": -1.27, "lower_mark_eV": -4.9, "upper_mark_eV": -0.1}, "Pt 5d": {"electrons_per_atom": 8.9, "centre_eV": -3.92, "lower_mark_eV": -6.1, "upper_mark_eV": -2.1}, "Ge 4s": {"electrons_per_atom": 1.4, "centre_eV": -8.26, "lower_mark_eV": -11.3, "upper_mark_eV": -2.7}, "Ge 4p": {"electrons_per_atom": 2.6, "centre_eV": -3.25, "lower_mark_eV": -8.2, "upper_mark_eV": -0.5}}, "states_at_the_fermi_level_per_eV_per_atom": 0.41, "mean_states_per_eV_per_atom_in_ranges_from_the_fermi_level": {"−1.5 to 0 eV": 0.56, "−0.3 to 0 eV": 0.61, "0 to 0.3 eV": 0.31, "0 to 1.5 eV": 0.16}, "shares_at_the_fermi_level_percent": {"Ge 4p": 74, "Pt 5d": 7, "Th 5f": 6, "Ge 4s": 5, "Th 6d": 4, "the rest": 5}, "states_at_the_fermi_level_per_eV_per_atom_of_its_element": {"Th 6d": 0.3, "Th 5f": 0.41, "Pt 5d": 0.12, "Ge 4s": 0.029, "Ge 4p": 0.43}}, "structure": {"cell": {"a": 8.628}, "sites": [["Th", "2a", 0, 0, 0], ["Pt", "8c", 0.25, 0.25, 0.25], ["Ge", "24g", 0, 0.1504, 0.355]], "relaxed_in": "r²SCAN", "starting_structure": "a calculated one from the Materials Project"}, "ground_state": {"method": "r²SCAN", "program": "our DFT code", "energy_above_hull_meV_per_atom": 17, "magnetic_order": "none"}, "notes_on_the_results": {"notes": ["Within 1.5 eV of the Fermi level the density of states, per eV and atom and averaged over about 0.1 eV, is highest (0.64) at −0.95 eV. Unaveraged, it is under 0.002, as in a gap or a very light band, from about +1.00 to +1.35 eV."]}, "run_times": {"this_property": ["Our DFT code, r²SCAN single point with density of states (17 atoms, 6×6×6 k-mesh, 11×11×11 k-mesh for the density of states): 38 s on 16 vCPUs (AMD EPYC)."]}}